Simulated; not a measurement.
{"formula": "LuTa6Cl18", "space_group": "R-3", "property": "electric field gradients and quadrupole couplings", "method": {"name": "r²SCAN+rVV10", "program": "dft", "known_error": "In our tests on 74 crystals, none a known magnet or with a U, 83 quadrupole couplings lay typically 10% from the measured ones, but small ones can be far off, and in four salts with nearly degenerate d orbitals Fe's Mössbauer splittings were mostly 1.6 to 3 times too large."}, "notes": ["The gradients are for atoms at rest. Vzz is the tensor's principal value of largest size. A coupling is the size of eQVzz/h, for the isotope's tabulated quadrupole moment Q (Stone, IAEA, INDC(NDS)-0833, 2021). A site's number counts its element's sites in the structure's order.", "Spin–orbit coupling is left out, which can move the gradients at and beside Lu and Ta. In our tests it moved some heavy elements' by next to nothing, and Bi's in Bi₂Se₃ by over half.", "The gradients are those of the magnetic state, whose order, uneven filling of the orbitals or slight distortion can give a site a gradient or an asymmetry that the structure's symmetry forbids. Where it makes a site's atoms differ, the largest is given. An NQR line leaves out the hyperfine field of that order, which would split it.", "The remaining notes are on the crystal's structure and ground state.", "r²SCAN+rVV10 can choose the wrong magnetic order, or give one to a crystal that really has none."], "caution": "The crystal's structure or ground state is in some doubt; see the notes after the results.", "values": {"sites": {"Lu": {"Vzz_1e21_V_per_m2": -1.79, "asymmetry": 0.0, "isotope": "175Lu", "quadrupole_coupling_size_MHz": 151, "highest_NQR_line_MHz": 32.5}, "Ta": {"Vzz_1e21_V_per_m2": -15.3, "asymmetry": 0.01, "isotope": "181Ta", "quadrupole_coupling_size_MHz": 1171, "highest_NQR_line_MHz": 251}, "Cl1": {"Vzz_1e21_V_per_m2": 11.3, "asymmetry": 0.32, "Vzz_axis": "at 33° to its shortest bond (to Lu)", "isotope": "35Cl", "quadrupole_coupling_size_MHz": 22.4, "highest_NQR_line_MHz": 11.4}, "Cl2": {"Vzz_1e21_V_per_m2": -8.24, "asymmetry": 0.56, "Vzz_axis": "at 90° to its shortest bond (to Ta)", "isotope": "35Cl", "quadrupole_coupling_size_MHz": 16.3, "highest_NQR_line_MHz": 8.56}, "Cl3": {"Vzz_1e21_V_per_m2": -8.33, "asymmetry": 0.58, "Vzz_axis": "at 89° to its shortest bond (to Ta)", "isotope": "35Cl", "quadrupole_coupling_size_MHz": 16.5, "highest_NQR_line_MHz": 8.68}}}, "structure": {"cell": {"a": 9.197, "c": 25.087}, "sites": [["Lu", "3a", 0, 0, 0], ["Ta", "18f", 0.042, 0.1995, 0.5473], ["Cl", "18f", 0.0306, 0.2442, 0.9407], ["Cl", "18f", 0.0489, 0.2344, 0.389], ["Cl", "18f", 0.0524, 0.2462, 0.1674]], "relaxed_in": "r²SCAN+rVV10", "starting_structure": "a guess, made by putting other elements into another crystal's structure, and relaxing or resizing it with learned potentials"}, "ground_state": {"method": "r²SCAN+rVV10", "program": "dft", "energy_above_hull_meV_per_atom": 0, "magnetic_order": "ferromagnetic", "kind_of_order_is_decided_in_this_method": false}, "notes_on_the_results": {"notes": ["By Löwdin's projections, Cl1's p orbital along the axis of Vzz holds 1.71 electrons, and the two across it 1.88 each on average; Cl2's p orbital along the axis of Vzz holds 1.85 electrons, and the two across it 1.71 each on average; Cl3's p orbital along the axis of Vzz holds 1.85 electrons, and the two across it 1.71 each on average. These counts move charge from anions to cations, so they compare only between sites with like neighbours, and to about 0.03 electron. In our tests an imbalance of under 0.2 electron followed the gradient poorly.", "The remaining notes are on the crystal's structure and ground state.", "In r²SCAN+rVV10, a gap as narrow as this crystal's is often half the real one, or less."]}, "run_times": {"this_property": ["r²SCAN+rVV10 single point with electric field gradients (25 atoms, 4×4×4 k-mesh, spin-polarised): 83 s on 16 vCPUs (Intel Xeon).", "r²SCAN+rVV10 single point (25 atoms, 4×4×4 k-mesh, spin-polarised): 82 s on 16 vCPUs (Intel Xeon).", "Together these used 44 vCPU-minutes."]}}